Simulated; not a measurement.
{"material": "amorphous Ta₇₆Y₁₃Hf₁₁ oxide", "family": "amorphous high-κ oxides", "design": {"base": "Ta", "second": "Hf", "second_percent": 11, "third": "Y", "third_percent": 13, "fourth": null, "fourth_percent": 0, "nitrogen": 0}, "nominal_atomic_percent": {"Hf": 3.32, "O": 69.83, "Ta": 22.93, "Y": 3.92}, "method": "One cell of this glass, which learned potentials quenched from the melt and DFT then relaxed. One cell's values scatter about the glass's. Springs kept the hot anions from pairing. So fast a quench leaves more disorder than a real glass has, and the composition may really crystallise or unmix. VASP then calculated the cells in r²SCAN+rVV10 at one k-point, without spin. A cell counts as relaxed if no force is over 0.15 eV/Å. A learned potential proposes how the ions follow a strain or a field, and directions in which it slides are pinned. That can leave one cell's modulus a fifth too high. The moduli are Voigt's averages, an upper bound. Neighbours are counted within 1.32 times the cation's usual distance to its three nearest anions, and their means are over the cations. The mean bond length averages each kind of bond's median. The formation energy is from the elements' crystals and molecules, whose runs had their own cutoff and k-meshes, with no correction. The electrons' responses are plain r²SCAN's. The spectrum is of independent electrons on a finer mesh, with the empty bands raised by HSE06's shift. Tauc's line is fitted where α is 30,000 to 200,000 per cm, and no gap is given where it ends well below the cells' lowest transitions. The index is at 633 nm, from ε∞ in a finite field, with that spectrum's dispersion.", "check_against_measurements": {"summary": "Against measurements on dense films and bulk glasses of oxides and oxynitrides, this method's mean error, and its root-mean-square error in a change, were: density 1% low and 5% (45 cases); Young's modulus 18% low and 21% (29 cases); index 1% high and 3% (34 cases); dielectric constant κ 3% low and 37% (76 cases); Tauc gap 13% low and 23% (31 cases, and 1 with no value). Over amorphous materials of all sorts, they were 1% high and 2% for 50 bond lengths, and 1% high and 13% for 53 coordination numbers. No formation energy or thermal conductivity was compared.", "properties": {"density": {"bar": "met", "least_change_taken_as_resolved": "12%"}, "Young's modulus": {"bar": "missed, with an error in a change of 21% (23% among films), against a bar of 11% and 64% for predicting no change", "least_change_taken_as_resolved": "26%"}, "refractive index": {"bar": "missed, with an error in a change of 4.1% among films, against a bar of 3.5% and 19% for predicting no change", "least_change_taken_as_resolved": "7%"}, "dielectric constant κ": {"bar": "missed, with an error in a change of 37% (45% among films), against a bar of 15% and 90% for predicting no change", "least_change_taken_as_resolved": "57%"}, "Tauc gap": {"bar": "missed, with an error in a change of 23%, against a bar of 9% and 39% for predicting no change", "least_change_taken_as_resolved": "26%"}, "mean bond length": {"bar": "missed, with an error in a change of 2.7% among films, against a bar of 2% and 22% for predicting no change", "least_change_taken_as_resolved": "4%"}, "mean coordination number": {"bar": "missed, with an error in a change of 13% (15% among films), against a bar of 10% and 69% for predicting no change", "least_change_taken_as_resolved": "17%"}}}, "atoms_in_the_cell": {"Hf": 3, "O": 71, "Ta": 23, "Y": 5}, "density_g_per_cm3": 7.69, "youngs_modulus_gpa": 89.263, "mean_coordination": 5.968, "mean_bond_length_angstrom": 2.049, "formation_energy_ev_per_atom": -3.227, "bulk_modulus_gpa": 62.443, "shear_modulus_gpa": 35.373, "failures": [], "structure_from_the_learned_potential": {"cubic_cell_side_angstrom": 11.207, "positions_angstrom": {"Hf": [[5.709, 2.782, 2.832], [2.644, 7.732, 4.254], [9.872, 1.887, 8.646]], "O": [[2.497, 6.696, 8.976], [10.76, 2.808, 2.075], [9.657, 9.143, 6.262], [7.63, 3.331, 2.231], [6.501, 1.529, 4.149], [6.953, 10.368, 6.121], [8.329, 10.461, 3.946], [7.854, 1.306, 9.187], [1.291, 5.019, 11.0], [0.77, 10.647, 0.519], [3.934, 2.369, 3.8], [8.768, 7.395, 9.386], [0.601, 2.691, 4.987], [1.982, 7.23, 6.257], [10.609, 10.154, 8.641], [7.349, 4.822, 6.822], [6.53, 6.831, 4.397], [4.242, 6.447, 0.338], [9.766, 0.491, 2.086], [2.792, 3.789, 5.658], [2.677, 0.462, 9.589], [4.573, 6.236, 6.901], [4.614, 4.374, 2.376], [2.877, 9.415, 7.932], [10.184, 1.308, 10.497], [9.699, 5.398, 2.352], [6.814, 1.617, 6.618], [7.367, 3.735, 10.698], [2.904, 2.715, 7.914], [0.249, 1.333, 7.274], [2.317, 10.034, 4.104], [3.034, 9.065, 10.673], [8.6, 8.104, 2.699], [1.706, 4.254, 2.659], [0.515, 4.702, 7.035], [3.955, 2.828, 10.495], [4.108, 8.658, 5.508], [1.373, 2.327, 0.258], [5.444, 4.169, 4.976], [10.789, 7.047, 7.73], [9.041, 0.568, 7.03], [6.615, 5.937, 9.189], [3.54, 6.065, 4.08], [7.218, 10.408, 1.513], [0.885, 9.423, 6.307], [0.504, 6.526, 1.699], [9.193, 3.771, 8.565], [9.641, 7.065, 4.853], [3.32, 10.809, 1.647], [10.88, 9.092, 2.536], [10.814, 0.114, 4.894], [5.351, 0.26, 8.561], [5.217, 8.677, 1.972], [9.387, 9.484, 0.197], [5.017, 8.476, 8.626], [5.15, 10.731, 10.889], [5.801, 3.198, 8.483], [0.679, 7.254, 4.229], [9.109, 2.053, 4.496], [0.157, 7.651, 10.317], [5.602, 1.408, 1.401], [2.336, 8.294, 2.235], [0.998, 0.705, 2.715], [7.025, 7.456, 6.922], [9.982, 4.498, 0.002], [6.484, 8.127, 10.743], [7.172, 5.985, 1.266], [5.124, 10.722, 3.598], [7.7, 9.639, 8.715], [0.623, 3.063, 8.967], [3.857, 0.595, 6.167]], "Ta": [[8.952, 9.961, 2.058], [6.038, 5.779, 5.794], [3.269, 4.176, 3.711], [3.311, 7.542, 7.608], [5.748, 7.229, 0.917], [3.83, 10.091, 9.433], [10.841, 1.684, 3.809], [10.807, 10.721, 6.717], [10.003, 8.742, 9.797], [8.276, 4.52, 1.023], [11.105, 7.749, 6.103], [6.889, 7.851, 8.762], [0.001, 1.159, 0.825], [5.293, 10.633, 1.584], [1.328, 3.129, 6.781], [0.302, 4.638, 1.34], [10.314, 7.206, 2.996], [7.27, 4.287, 8.66], [7.091, 0.071, 7.896], [2.39, 2.283, 9.78], [1.691, 10.105, 2.137], [7.82, 0.784, 5.111], [3.937, 10.45, 4.962]], "Y": [[11.097, 5.287, 9.141], [5.876, 1.797, 10.378], [2.167, 7.13, 0.081], [7.814, 8.511, 5.052], [4.716, 2.566, 6.452]]}}, "structure_relaxed_by_dft": {"cubic_cell_side_angstrom": 11.067, "positions_angstrom": {"Hf": [[5.648, 2.818, 2.786], [2.675, 7.702, 4.324], [9.75, 1.838, 8.507]], "O": [[2.286, 6.654, 8.902], [10.536, 2.777, 2.022], [9.526, 8.961, 6.153], [7.567, 3.215, 2.179], [6.312, 1.555, 4.167], [6.391, 10.212, 5.947], [8.179, 10.299, 3.91], [7.77, 1.178, 9.087], [1.492, 4.832, 10.738], [0.859, 10.474, 0.622], [3.763, 2.378, 3.519], [8.586, 7.206, 9.272], [0.513, 2.786, 4.963], [1.93, 7.132, 6.241], [10.527, 10.043, 8.486], [6.899, 4.718, 6.638], [6.407, 6.765, 4.188], [4.205, 6.316, 0.203], [9.668, 0.463, 2.066], [2.768, 3.733, 5.618], [2.605, 0.724, 9.638], [4.388, 6.064, 7.005], [4.621, 4.5, 2.342], [2.773, 9.434, 7.817], [10.121, 1.284, 10.35], [9.64, 5.226, 2.318], [6.777, 1.602, 6.569], [7.344, 3.62, 10.5], [2.856, 2.886, 7.934], [0.208, 1.33, 7.131], [2.688, 9.85, 4.145], [2.892, 9.039, 10.553], [8.545, 7.917, 2.622], [1.68, 4.294, 2.701], [0.467, 4.814, 6.885], [3.972, 2.982, 10.551], [4.167, 8.4, 5.667], [1.283, 2.481, 0.43], [5.294, 4.048, 4.806], [10.621, 7.175, 7.774], [8.857, 0.412, 6.815], [6.445, 5.817, 9.078], [3.768, 6.06, 4.336], [7.194, 10.209, 1.434], [0.846, 9.244, 5.939], [0.532, 6.363, 1.557], [9.005, 3.677, 8.278], [9.532, 6.852, 4.785], [3.338, 10.721, 1.656], [10.808, 8.937, 2.577], [10.59, 0.157, 4.78], [5.198, 0.3, 8.419], [5.118, 8.502, 1.916], [9.335, 9.354, 0.125], [4.878, 8.408, 8.576], [5.095, 10.597, 10.71], [5.668, 3.073, 8.451], [0.758, 6.966, 4.163], [8.916, 2.137, 4.387], [0.109, 7.489, 10.255], [5.588, 1.364, 1.415], [2.345, 8.147, 2.29], [1.047, 0.76, 2.772], [6.767, 7.303, 6.759], [9.96, 4.463, 10.962], [6.411, 8.002, 10.624], [7.194, 5.852, 1.176], [5.205, 10.495, 3.525], [7.628, 9.439, 8.459], [0.525, 3.086, 8.809], [3.818, 0.676, 6.02]], "Ta": [[8.914, 9.739, 1.984], [5.641, 5.811, 5.559], [3.281, 4.172, 3.696], [3.252, 7.494, 7.612], [5.688, 7.032, 0.912], [3.642, 10.146, 9.352], [10.694, 1.75, 3.753], [10.686, 10.529, 6.562], [9.875, 8.55, 9.552], [8.271, 4.381, 0.968], [10.967, 7.53, 6.007], [6.716, 7.692, 8.648], [0.026, 1.061, 0.838], [5.285, 10.454, 1.559], [1.261, 3.19, 6.747], [0.421, 4.427, 1.223], [10.28, 6.996, 2.927], [7.122, 4.205, 8.446], [6.937, 0.046, 7.787], [2.376, 2.59, 9.816], [1.8, 10.0, 2.316], [7.745, 0.809, 4.987], [4.41, 10.251, 5.166]], "Y": [[11.025, 5.345, 9.044], [5.822, 1.787, 10.305], [2.163, 7.072, 0.118], [7.712, 8.321, 4.952], [4.682, 2.603, 6.473]]}}, "run_times": ["melt and quench on the learned potential PET-MAD-S 1.6 (with VASP's single points, to correct its pressure), 6 runs (96 to 103 atoms): 5,381 to 6,506 s each on 4 vCPUs (AMD EPYC).", "r²SCAN+rVV10 relaxation in VASP, 6 runs (96 to 103 atoms): 299 to 1,904 s each on 16 vCPUs (AMD EPYC, Intel Xeon).", "r²SCAN response to a field in VASP, 4 runs (96 to 103 atoms): 1,402 to 3,772 s each on 16 vCPUs (AMD EPYC, Intel Xeon).", "r²SCAN+rVV10 force constants in VASP, 4 runs (96 to 103 atoms): 543 to 1,105 s each on 16 vCPUs (AMD EPYC, Intel Xeon).", "r²SCAN+rVV10 elastic constants in VASP, 6 runs (96 to 103 atoms): 858 to 1,657 s each on 16 vCPUs (AMD EPYC, Intel Xeon).", "HSE06 levels in VASP, 4 runs (96 to 103 atoms): 284 to 502 s each on 16 vCPUs (AMD EPYC, Intel Xeon).", "r²SCAN optical spectrum in VASP, 4 runs (96 to 103 atoms): 467 to 1,299 s each on 16 vCPUs (AMD EPYC, Intel Xeon).", "r²SCAN response to a field in VASP (again, by damped steps, as the Born charges had missed their sum rule), 2 runs (99 to 103 atoms): 8,219 to 9,401 s each on 16 vCPUs (AMD EPYC)."]}